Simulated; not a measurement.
{"step": "Hf(NH)Cl4* → HfCl4* + NH*", "face": "HfN(100)", "about": "Part of a network of reactions for the thermal atomic layer deposition of HfN on itself. The slab was cut from the crystal at rev-vdW-DF2's lattice (a = 4.529 Å), and is 6.9 Å thick, with its lowest 50% of atoms held and Hf and N outermost. In rev-vdW-DF2 it had the lowest surface energy of 6 endings with the film's own formula, of 6 low-index faces that aren't polar, each in its smallest cell. In rev-vdW-DF2's tests of this slab with Cl, CO and an adatom, a finer k-mesh than the energies' moved an energy of adsorption by up to 0.02 eV (1.1%), a wider cell (where the site was the same) by 0.01 eV (0.6%), and more held layers by 0.07 eV (3.0%), where the percentages are of those energies' mean size. Its low work function can bring the program's warning of density in the vacuum, but 7.5 Å more vacuum moved the energies of NH₃, NH₂ and Br by at most 0.001 eV (0.1% of their binding). Vibrations are taken on a rigid slab, so by the reduced mass the stretch of a bond to one of its N, other than H's, can be a quarter or more too low.", "method": "Plane-wave PAW DFT in our DFT code. rev-vdW-DF2 made the structures and vibrations, from starts that learned potentials proposed, and r²SCAN+rVV10, optB88-vdW and RPBE are single points on those structures. optB88-vdW is close kin to rev-vdW-DF2, so their agreement shows little, and RPBE has no dispersion, so it binds large fragments too weakly. A star marks what is adsorbed. Each fragment is alone in its cell on a clean face, where a film that grows is crowded and rough. Energies are electronic, with no zero-point energy unless they say so. The slab is Hf40N40, with its lowest 40 atoms held, in a cell of 1.03 nm² by 25 Å, with a dipole correction. Its k-mesh is 2×2 shifted for structures and 3×3 for energies, which are extrapolated from a Gaussian smearing of 0.2 eV. Each energy had a search for lower electronic states. rev-vdW-DF2's also tested for a magnet, and the other methods have spin only where it found one. Wavenumbers are with the slab held still, so by the reduced mass the stretch of a bond to one of its atoms is too low, by up to about half where that atom is much the lighter. Reactants and products are each at their lowest found, and apart, from runs that aren't among those timed here. For a metal complex that any cycle doses, a whole silane, H2, O2, O3 and N2O, that is only among the forms in which it lands from the gas. Atoms count as bonded within 1.22 times the sum of their covalent radii plus 0.1 Å, and hollows of different stacking aren't told apart.", "search": "The learned potential PET-MAD began 18 scans and 40 guesses with the bonds half made, and refined the lowest, which it also tried at 24 other places. Another learned potential climbed from 32 copies of the lowest tops. DFT tried 1 of the lowest paths, and a lower one may exist. Moves between sites and conformers are taken to be faster than the step. One calculator jumped between all these structures, which is the likely cause of any warning on its trajectory's energy.", "known_errors": ["Against 15 barriers of small molecules on Ru, Rh, Ir and NiAl, derived from measurements (three are those of functionals that match molecular beams, one of them RPBE), the mean absolute error was 0.41 eV (46% of the mean size) in rev-vdW-DF2, 0.50 (55%) in r²SCAN+rVV10, 0.35 (39%) in optB88-vdW and 0.16 (18%) in RPBE. On average rev-vdW-DF2 put the 7 from the gas 0.56 eV (77%) too low, the 5 splittings on the surface 0.29 eV (31%) too low and the 3 recombinations 0.28 eV (22%) too high. In rev-vdW-DF2, 29 differences between them of over 0.2 eV (0.87 on average) were 58% off, and 86% had the right sign. So rev-vdW-DF2 missed our pass mark (0.2 eV and 25%, with differences under 50% off and 85% right in sign). RPBE met it. Trends between faces are barely tested. No measured case had a halogen, a precursor or a large ligand, or was on Mo or a silicide.", "In all 26 whole reactions that were checked against tabulated enthalpies (of metal halides, carbonyls and RuO₄), all four methods put the way from the gaseous precursor to the film too far uphill, by a mean 1.6 to 1.9 eV a molecule (47% to 57% of the mean size). Their spread doesn't show this error, and how it's shared among the steps is unknown.", "A random 162 steps were searched again on PET-MAD alone, about three times as hard and from another seed. In rev-vdW-DF2 its top was over 0.1 eV lower (about 14% of a typical barrier) in 24, and that much higher in 11. Only 10 of the lower ones were converged saddles that lead to the products, and those were at most 0.5 eV lower.", "As a test of the program alone, VASP made r²SCAN+rVV10 single points on the same structures for 1099 steps of smaller fragments without spin. Its barriers differed from our DFT code's by a mean 0.004 eV (0.6% of their mean size), and by at most 0.03."], "outcome": "The top is a saddle that was converged on DFT's forces, with a negative curvature along its mode. DFT relaxations from its two sides gave the structures before and after it. Those could stop at 0.05 eV/Å, so either may be a shelf and no true minimum.", "top_above_the_reactants_eV": {"rev-vdW-DF2": 2.0, "r²SCAN+rVV10": 2.12, "optB88-vdW": 2.0, "RPBE": 2.1, "range": "0.12 eV, 6% of their mean size (0.12 eV without RPBE)"}, "reaction_energy_eV": {"rev-vdW-DF2": 1.02, "r²SCAN+rVV10": 1.05, "optB88-vdW": 1.0, "RPBE": 1.08, "range": "0.08 eV, 8% of their mean size (0.05 eV without RPBE)", "signs": "agree"}, "rates": {"about": "By transition-state theory, at kT/h over the highest in free energy of the top and the two sides, with no tunnelling, diffusion or count of equivalent paths. Where two fragments meet, a constant is per site, and is to be multiplied by both coverages. The adsorbate's atoms vibrate harmonically on a rigid slab, with imaginary modes and those under 50 cm⁻¹ raised to that, which understates the entropy of what is loosely bound.", "°C": [200, 300, 400], "forward": {"rev-vdW-DF2_zero_point_change_to_the_top_eV": -0.02, "rev-vdW-DF2_prefactor_over_the_top_at_300_°C_per_s": "2.4e+12", "log10_rate_constant_per_s": {"rev-vdW-DF2": [-8.8, -5.1, -2.5], "r²SCAN+rVV10": [-10.1, -6.1, -3.4], "optB88-vdW": [-8.7, -5.0, -2.4], "RPBE": [-9.9, -6.0, -3.2], "range": [1.4, 1.1, 1.0], "range_without_RPBE": [1.4, 1.1, 1.0]}}, "backward": {"rev-vdW-DF2_zero_point_change_to_the_top_eV": -0.01, "rev-vdW-DF2_prefactor_over_the_top_at_300_°C_per_s": "2.5e+12", "log10_rate_constant_per_s": {"rev-vdW-DF2": [2.0, 3.8, 5.1], "r²SCAN+rVV10": [1.0, 3.0, 4.4], "optB88-vdW": [1.8, 3.7, 5.0], "RPBE": [1.6, 3.5, 4.8], "range": [1.0, 0.8, 0.7], "range_without_RPBE": [1.0, 0.8, 0.7]}}}, "in_rev-vdW-DF2": {"apart": {"Hf(NH)Cl4*": "Hf to 4 Hf and 1 N; Cl to 1 Hf (×3); N to 1 Hf", "HfCl4*": "Hf to 4 Hf and 1 N; Cl to 1 Hf (×4)", "NH*": "N to 1 Hf"}, "along_the_path": {"before": {"eV_against_the_top_on_the_structures_mesh": -2.02, "parting_Hf1–N6_Å": 1.99, "bonded": "Hf to 4 Hf and 1 N; Cl to 1 Hf (×3); N to 1 Hf"}, "top": {"eV_against_the_top_on_the_structures_mesh": 0.0, "parting_Hf1–N6_Å": 3.01, "bonded": "Hf to 4 Hf and 1 N; Cl to 1 Hf (×3); N to 2 Hf"}, "after": {"eV_against_the_top_on_the_structures_mesh": -0.04, "parting_Hf1–N6_Å": 3.56, "bonded": "Hf to 4 Hf and 1 N; Cl to 1 Hf (×3); N to 2 Hf"}}, "at_the_top": {"bonds_to_the_slab_Å": {"Hf1–N(s)": [2.28], "Hf1–Hf(s)": [3.04, 3.27, 3.39, 3.54], "Cl2–Hf(s)": [2.55], "Cl3–Hf(s)": [2.58], "Cl5–Hf(s)": [2.58], "N6–Hf(s)": [2.13, 2.25]}, "own_bonds_Å": {"Hf1–Cl2": 2.56, "Hf1–Cl3": 2.55, "Hf1–Cl4": 2.37, "Hf1–Cl5": 2.5, "N6–H7": 1.03}, "bader_charge_e": -1.74, "bader_charges_e": {"Hf1": 1.98, "Cl2": -0.69, "Cl3": -0.68, "Cl4": -0.62, "Cl5": -0.68, "N6": -1.37, "H7": 0.31}, "work_function_eV": {"clean": 2.87, "with_it": 4.53}, "d_band_centre_of_the_bonded_atoms_when_clean_eV": 1.44, "largest_move_of_a_slab_atom_Å": 0.35, "wavenumbers_cm-1": "32i 48 67 74 98 111 123 146 163 194 215 220 249 259 273 292 334 492 564 795 3302", "structure_Å": "Hf1 0.00 0.00 2.36; Cl2 1.36 2.16 2.55; Cl3 2.30 -1.07 2.60; Cl4 -0.94 0.61 4.44; Cl5 -0.83 -2.35 2.50; N6 -2.91 0.41 1.70; H7 -3.13 1.11 2.42; Hf(s) -1.71 1.00 0.04; Hf(s) 1.36 2.02 0.00; Hf(s) 2.45 -1.04 0.02; Hf(s) -0.64 -2.12 -0.05; N(s) 0.35 -0.05 0.10; Hf(s) -4.50 -0.02 0.16"}}, "run_times": ["a search for a fragment's poses with the learned potential PET-MAD (87 atoms): 410 s on 16 vCPUs (AMD EPYC).", "a search for a step's saddles with the learned potential PET-MAD (87 atoms): 1,146 s on 16 vCPUs (Intel Xeon).", "rev-vdW-DF2 search for a saddle and its ends in our DFT code, with the learned potential PET-MAD choosing the steps (87 atoms): 520 s on 16 vCPUs (AMD EPYC).", "rev-vdW-DF2 relaxation of a slab in our DFT code (80 atoms): 41 s on 16 vCPUs (AMD EPYC).", "rev-vdW-DF2 single point on a slab in our DFT code, with a search for lower electronic states, 3 runs (80 to 87 atoms): 50 to 641 s each on 16 vCPUs (AMD EPYC, Intel Xeon).", "r²SCAN+rVV10 single point on a slab in our DFT code, with a search for lower electronic states, 2 runs (80 to 87 atoms): 185 to 293 s each on 16 vCPUs (AMD EPYC).", "optB88-vdW single point on a slab in our DFT code, with a search for lower electronic states, 2 runs (80 to 87 atoms): 68 to 150 s each on 16 vCPUs (AMD EPYC, Intel Xeon).", "RPBE single point on a slab in our DFT code, with a search for lower electronic states, 2 runs (80 to 87 atoms): 60 to 82 s each on 16 vCPUs (AMD EPYC, Intel Xeon).", "searches for saddles and their ends with a learned potential, and not DFT (87 atoms): 26 s on one shared H100.", "rev-vdW-DF2 force constants of an adsorbate by finite differences in our DFT code, 2 runs (87 atoms): 447 to 1,959 s each on 16 vCPUs (AMD EPYC, Intel Xeon)."]}